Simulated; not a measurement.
{"formula": "Rb2ZnPt2O6", "space_group": "C2/m", "property": "orbital make-up of the electronic states", "method": {"name": "r²SCAN, with Löwdin's projections of the states", "program": "our DFT code", "known_error": "In our tests on 61 crystals, our DFT code and VASP agreed within 0.05 eV on a centre and 1 point on a share nine times in ten, but another choice of orbitals often changes a share by 10 to 60% of itself, and typically moves a centre by 0.1 eV, or by 0.3 for an early metal's d and 0.7 for a metal's p."}, "notes": ["Our DFT code projects the states on free atoms' orbitals, made orthogonal by Löwdin's method, and our own script averages over energy, so counts and shares are approximate.", "A shell's centre is the mean energy of the middle 80% of its filled states, over all its element's atoms, and its marks are the means around their 10% and 90% points. Its count includes its share of the bonds, so a formally empty shell has one too.", "What a shell has below the lowest energy that is counted, as in the 2s bands of N, O and F, is left out, so its count can be short.", "In our tests against measurement (in arXiv:1505.05245 and arXiv:2007.11150), r²SCAN put the d states of Zn and Cd 1.6 to 3.2 eV too high.", "Energies are from the valence-band top, and states are counted down to −12 eV, or −17 for Rb 4p and Zn 3d. A shell may have gaps between its marks, so its centre is a mean and needn't be a level. Weight in a distant band can pull a mark far out, and the centre too.", "The shares of the highest filled and the lowest empty state are means over any states that are degenerate with them. Those within 0.3 eV can differ, since a flatter band nearby can outweigh that state.", "The rest of the states lies in shells that aren't named, such as most elements' outer s, or in no orbital, as between the atoms. Most metals' empty p shells aren't projected on, so their neighbours' counts and shares take in part of that weight.", "These states are calculated without spin–orbit coupling, which would split Pt 5d and Rb 4p.", "The remaining notes are on the crystal's structure and ground state.", "The gap of an oxide of Zn, Cd, In or tetravalent Sn in r²SCAN is often half the real one.", "With spin–orbit coupling a gap in r²SCAN is usually too narrow, so it needn't be nearer the real one than the gap without."], "values": {"filled_shells": {"Rb 4p": {"electrons_per_atom": 5.9, "centre_eV": -10.46, "lower_mark_eV": -11.4, "upper_mark_eV": -9.6}, "Zn 3d": {"electrons_per_atom": 9.9, "centre_eV": -4.38, "lower_mark_eV": -5.6, "upper_mark_eV": -2.4}, "Pt 5d": {"electrons_per_atom": 7.7, "centre_eV": -3.26, "lower_mark_eV": -6.3, "upper_mark_eV": -0.3}, "O 2p": {"electrons_per_atom": 5.0, "centre_eV": -3.19, "lower_mark_eV": -6.1, "upper_mark_eV": -0.4}}, "shares_within_0.3_eV_of_the_valence_band_top_percent": {"O 2p": 57, "Pt 5d": 36, "Zn 3d": 4, "the rest": 4}, "shares_within_0.3_eV_of_the_conduction_band_bottom_percent": {"Pt 5d": 50, "O 2p": 36, "the rest": 14}, "shares_of_the_highest_filled_state_percent": {"O 2p": 58, "Pt 5d": 40, "the rest": 2}, "shares_of_the_lowest_empty_state_percent": {"Pt 5d": 51, "O 2p": 34, "the rest": 15}}, "structure": {"cell": {"a": 5.441, "b": 9.469, "c": 6.525, "beta": 105.44}, "sites": [["Rb", "4g", 0, 0.1651, 0], ["Zn", "2c", 0, 0, 0.5], ["Pt", "4h", 0, 0.3338, 0.5], ["O", "4i", 0.2951, 0, 0.341], ["O", "8j", 0.2216, 0.1719, 0.6569]], "relaxed_in": "r²SCAN", "starting_structure": "a guess, made by putting other elements into another crystal's structure, and relaxing or resizing it with learned potentials"}, "ground_state": {"method": "r²SCAN", "program": "our DFT code", "energy_above_hull_meV_per_atom": 0, "magnetic_order": "none"}, "notes_on_the_results": {"notes": ["The highest energy at which Rb 4p holds most of the states is −9.55 eV, and the next band begins 2.70 eV above that."]}, "run_times": {"this_property": ["Our DFT code, r²SCAN single point with density of states (11 atoms, 144 k-points, 1,296-point k-mesh for the density of states): 20 s on 16 vCPUs (AMD EPYC)."]}}